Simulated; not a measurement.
{"formula": "Na2Gd2Ti3O10", "space_group": "I4/mmm", "property": "band gap and magnetic moments under pressure", "method": {"name": "r²SCAN, from cells of slightly less and more volume with the shape and atoms relaxed, at 0 K", "program": "dft", "known_error": "In our tests of r²SCAN on nine mostly stiff crystals without moments, the gap's dE/d ln V was on average 1.0 eV from the measured one and its dE/dP 7 meV per GPa, though a soft crystal's error per GPa can be many times that, and those tests say nothing of a magnet's slopes."}, "notes": ["The remaining notes are on the crystal's structure and ground state.", "The gap in r²SCAN is typically 20 to 30% too narrow, by our tests.", "r²SCAN can choose the wrong magnetic order, or give one to a crystal that really has none."], "caution": "Some of these results are doubtful; see the notes after them.", "values": {"gap_slope_with_pressure_meV_per_GPa": null, "gap_slope_with_log_volume_eV": null, "least_direct_gap_slope_with_log_volume_eV": null, "log_moment_slope_with_log_volume": 0.01, "hydrostatic_bulk_modulus_GPa": 135}, "structure": {"cell": {"a": 3.796, "c": 28.355}, "sites": [["Na", "4e", 0, 0, 0.2878], ["Gd", "4e", 0, 0, 0.4245], ["Ti", "2a", 0, 0, 0], ["Ti", "4e", 0, 0, 0.146], ["O", "4c", 0, 0.5, 0], ["O", "4e", 0, 0, 0.0675], ["O", "4e", 0, 0, 0.2077], ["O", "8g", 0, 0.5, 0.1306]], "relaxed_in": "r²SCAN", "starting_structure": "a calculated one from the Materials Project"}, "ground_state": {"method": "r²SCAN", "program": "dft", "energy_above_hull_meV_per_atom": 77, "band_gap_eV": 2.57, "magnetic_order": "antiferromagnetic"}, "notes_on_the_results": {"notes": ["With 2% less and more volume (steps of 0.02 in ln V), and the shape and atoms relaxed, in the same magnetic order, the pressure changes by +2.83 and −2.58 GPa, which is a bulk modulus of 135 GPa. Each 1% of volume changes a by 0.25% and c by 0.50%.", "The r²SCAN gap changes by +27 meV when squeezed and by −71 meV when stretched. Those make no single slope. The squeezed side alone gives a dE/d ln V of −1.34 eV and the stretched side −3.56, and neither counts as a result.", "The least direct gap changes by +27 meV when squeezed and by −71 meV when stretched. Those make no single slope. The squeezed side alone gives a dE/d ln V of −1.35 eV and the stretched side −3.56, and neither counts as a result.", "The integral of the spin density's size, which is 0.83 μB per atom, changes by −0.02% when squeezed and by +0.02% when stretched, so d ln m/d ln V is 0.01.", "Its elastic constants didn't settle whether the structure is mechanically stable, and these results are for it with its symmetry kept."]}, "run_times": {"this_property": ["r²SCAN relaxation in a fixed cell, 6 runs (34 atoms, 100 k-points, spin-polarised): from 42 s (1 step) to 2.0 min (5 steps) on 16 vCPUs (AMD EPYC), summing to 9.6 min.", "r²SCAN single point with band energies, 3 runs (34 atoms, 100 k-points, bands at 36 k-points, spin-polarised): 36 to 44 s each on 16 vCPUs (AMD EPYC), summing to 2.0 min.", "Together these used 3.1 vCPU-hours."]}}